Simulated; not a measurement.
{"formula": "La6Zn5Sn", "space_group": "Cmmm", "property": "electric field gradients and quadrupole couplings", "method": {"name": "r²SCAN", "program": "dft", "known_error": "In our tests on 74 crystals, 83 quadrupole couplings of various elements lay typically 10% from the measured ones, and within 25% four times in five, though small ones can be far off."}, "notes": ["The gradients are for atoms at rest. Vzz is the tensor's principal value of largest size. A coupling is the size of eQVzz/h, for the isotope's tabulated quadrupole moment Q (Stone, IAEA, INDC(NDS)-0833, 2021). A site's number counts its element's sites in the structure's order.", "Spin–orbit coupling is left out, which can move the gradients at and beside Sn. In our tests it moved some heavy elements' by next to nothing, and Bi's in Bi₂Se₃ by over half."], "caution": "Some of these results are doubtful; see the notes after them.", "structure": {"cell": {"a": 5.364, "b": 16.181, "c": 7.584}, "sites": [["La", "4k", 0, 0, 0.2431], ["La", "8n", 0, 0.3309, 0.2404], ["Zn", "2b", 0.5, 0, 0], ["Zn", "4i", 0, 0.1652, 0], ["Zn", "4j", 0, 0.1755, 0.5], ["Sn", "2c", 0.5, 0, 0.5]], "relaxed_in": "r²SCAN", "starting_structure": "a guess, made by putting other elements into a known structure and scaling its cell"}, "values": {"sites": {"La1": {"Vzz_1e21_V_per_m2": 2.81, "asymmetry": 0.85, "Vzz_axis": "along b", "isotope": "139La", "quadrupole_coupling_size_MHz": 14.0, "highest_NQR_line_MHz": 2.77}, "La2": {"Vzz_1e21_V_per_m2": -3.33, "asymmetry": 0.28, "Vzz_axis": "along its bonds to Sn and Zn", "isotope": "139La", "quadrupole_coupling_size_MHz": 16.6, "highest_NQR_line_MHz": 3.53}, "Zn1": {"Vzz_1e21_V_per_m2": 3.3, "asymmetry": 0.47, "isotope": "67Zn", "quadrupole_coupling_size_MHz": 9.73, "highest_NQR_line_MHz": 2.81}, "Zn2": {"Vzz_1e21_V_per_m2": -1.22, "asymmetry": 0.57, "isotope": "67Zn", "quadrupole_coupling_size_MHz": 3.6, "highest_NQR_line_MHz": 1.02}, "Zn3": {"Vzz_1e21_V_per_m2": -1.52, "asymmetry": 0.18, "isotope": "67Zn", "quadrupole_coupling_size_MHz": 4.49, "highest_NQR_line_MHz": 1.34}, "Sn": {"Vzz_1e21_V_per_m2": -2.26, "asymmetry": 0.5}}}, "ground_state": {"method": "r²SCAN", "program": "dft", "energy_above_hull_meV_per_atom": 41, "magnetic_order": "none"}, "notes_on_the_results": {"notes": ["At Zn1, Zn2, Zn3 and Sn, a coarser mesh of k-points may change the gradient by up to a quarter, or by 0.04 × 10²¹ V/m² where it is small.", "Where the asymmetry is near 1, Vzz's sign and axis say little."]}, "run_times": {"this_property": ["r²SCAN single point with electric field gradients, 2 runs (12 atoms): 12 s (270 k-points) and 24 s (560 k-points) on 16 vCPUs (AMD EPYC)."]}}